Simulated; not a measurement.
{"formula": "Tl2SnCl2F4", "space_group": "C2/m", "property": "Mössbauer parameters", "of": {"nucleus": "119Sn"}, "method": {"name": "r²SCAN+rVV10", "program": "dft", "known_error": "In our tests its isomer shifts missed 27 measured ones by 0.12 mm/s on average, and its splittings were typically a quarter off, and too large for tin(II)."}, "notes": ["The parameters are for atoms at rest. Velocities are for the γ ray of 23.87 keV. The splitting has the sign of eQVzz, for the excited level's tabulated quadrupole moment Q of −132 mb (Stone, IAEA, INDC(NDS)-0833, 2021).", "The isomer shift is against CaSnO₃ or SnO₂, from the density at the nucleus by a straight line that is fitted to the measured shifts of 27 sites. How well it ranks similar crystals hasn't been tested.", "Spin–orbit coupling is left out, which can move the gradients at and beside Tl and Sn. In our tests it moved some heavy elements' by next to nothing, and Bi's in Bi₂Se₃ by over half.", "The remaining notes are on the crystal's structure and ground state.", "Without spin–orbit coupling, the gap in r²SCAN+rVV10 of a halide of Tl or Pb is typically about 10% too narrow."], "caution": "The crystal's structure or ground state is in some doubt; see the notes after the results.", "structure": {"cell": {"a": 11.505, "b": 6.226, "c": 5.121, "beta": 94.12}, "sites": [["Tl", "4i", 0.3613, 0, 0.3286], ["Sn", "2a", 0, 0, 0], ["Cl", "4i", 0.1866, 0, 0.8038], ["F", "8j", 0.0592, 0.2308, 0.2398]], "relaxed_in": "r²SCAN+rVV10", "starting_structure": "a calculated one from the Alexandria database"}, "values": {"sites": {"Sn": {"isomer_shift_mm_per_s": 0.06, "quadrupole_splitting_mm_per_s": -0.52, "Vzz_1e21_V_per_m2": 5.82, "asymmetry": 0.65, "Vzz_axis": "at 87° to its shortest bond (to F)"}}}, "ground_state": {"method": "r²SCAN+rVV10", "program": "dft", "energy_above_hull_meV_per_atom": 29, "magnetic_order": "none"}, "notes_on_the_results": {"notes": ["By Löwdin's projections, Sn's valence shell holds 0.82 s and 1.40 p electrons, of which the p orbital along the axis of Vzz holds 0.55 electrons, and the two across it 0.42 each on average. These counts move charge from anions to cations, so they compare only between sites with like neighbours, and to about 0.03 electron. In our tests an imbalance of under 0.2 electron followed the gradient poorly. In a few test crystals an s electron was worth about +3.6 mm/s of shift, and a p electron −0.4.", "The remaining notes are on the crystal's structure and ground state.", "The crystal's strongest bonds, judged by their lengths, formed layers before its relaxation, and now form a three-dimensional network."]}, "run_times": {"this_property": ["r²SCAN+rVV10 single point with electric field gradients (9 atoms, 243 k-points): 5 s on 16 vCPUs (Intel Xeon).", "r²SCAN+rVV10 single point (9 atoms, 243 k-points): 6 s on 16 vCPUs (AMD EPYC).", "Together these used 2.9 vCPU-minutes."]}}